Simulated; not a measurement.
{"formula": "Cu(H2PO2)2", "space_group": "P2_1/c", "property": "a calculation that gave no result", "of": {"calculation": "magnetocrystalline anisotropy", "settings": {"functional": "r2SCAN", "self-consistent": false}}, "method": {"name": "magnetocrystalline anisotropy, for the crystal as relaxed in r²SCAN+rVV10", "program": "dft"}, "notes": ["The remaining notes are on the crystal's structure and ground state.", "r²SCAN binds monovalent Cu in oxides too weakly against divalent Cu and the metal, by about 0.1 eV for each Cu atom in our test against measurement. So it makes Cu₂O unstable against CuO and Cu, though the real one is stable.", "Without a U, the gap in r²SCAN+rVV10 of a compound with moments on an open d shell can be several times too narrow.", "r²SCAN+rVV10 can choose the wrong magnetic order, or give one to a crystal that really has none."], "caution": "The crystal's structure or ground state is in some doubt; see the notes after the results.", "structure": {"cell": {"a": 7.049, "b": 5.26, "c": 6.147, "beta": 98.06}, "sites": [["Cu", "2a", 0, 0, 0], ["H", "4e", 0.3037, 0.083, 0.4605], ["H", "4e", 0.4357, 0.5196, 0.2988], ["P", "4e", 0.2655, 0.5442, 0.1506], ["O", "4e", 0.1023, 0.1024, 0.7317], ["O", "4e", 0.238, 0.6736, 0.6033]], "relaxed_in": "r²SCAN+rVV10", "starting_structure": "a measured one from the Crystallography Open Database"}, "ground_state": {"method": "r²SCAN+rVV10", "program": "dft", "energy_above_hull_meV_per_atom": 176, "magnetic_order": "ferromagnetic", "kind_of_order_is_decided_in_this_method": false}, "notes_on_the_results": {"notes": ["The anisotropy is not settled, since second variation couldn't be solved, and self-consistent runs alone aren't made for an order of so low a symmetry. The finest k-mesh has 48 points, with a smearing of 0.05 eV.", "The remaining notes are on the crystal's structure and ground state.", "The magnetic order is undecided, since the lowest states are too close to rank with confidence."]}, "run_times": {"this_calculation": ["r²SCAN single point with force-theorem magnetic anisotropy, stopped by an error (22 atoms, 48 k-points, spin-polarised): 22 s on 16 vCPUs (AMD EPYC).", "r²SCAN single point (22 atoms, 48 k-points, spin-polarised): 35 s on 4 vCPUs (AMD EPYC).", "pymatgen, Ewald sums of magnetic dipoles: 1 s on 4 vCPUs (AMD EPYC).", "Together these used 8.3 vCPU-minutes."]}}